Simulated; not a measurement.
{"formula": "UCl3·6H2O", "space_group": "P2/c", "property": "orbital make-up of the electronic states", "method": {"name": "r²SCAN+rVV10, with Löwdin's projections of the states", "program": "our DFT code", "known_error": "In our tests on 61 crystals, our DFT code and VASP agreed within 0.05 eV on a centre and 1 point on a share nine times in ten, but another choice of orbitals often changes a share by 10 to 60% of itself, and typically moves a centre by 0.1 eV, or by 0.3 for an early metal's d and 0.7 for a metal's p."}, "notes": ["Our DFT code projects the states on free atoms' orbitals, made orthogonal by Löwdin's method, and our own script averages over energy, so counts and shares are approximate.", "A shell's centre is the mean energy of the middle 80% of its filled states, over all its element's atoms, and its marks are the means around their 10% and 90% points. Its count includes its share of the bonds, so a formally empty shell has one too.", "Energies are from the valence-band top, and states are counted down to −12 eV. A shell may have gaps between its marks, so its centre is a mean and needn't be a level. Weight in a distant band can pull a mark far out, and the centre too.", "In reality the 5f states of U are much changed by spin–orbit coupling and by correlation, which are left out, so their figures are only a rough guide.", "The shares of the highest filled and the lowest empty state are means over any states that are degenerate with them. Those within 0.3 eV can differ, since a flatter band nearby can outweigh that state.", "The rest of the states lies in shells that aren't named, such as most elements' outer s, or in no orbital, as between the atoms. At the lowest empty state it is so large that the named shells are a poor description. Most metals' empty p shells aren't projected on, so their neighbours' counts and shares take in part of that weight.", "The d shell of U is wide enough to take in part of the neighbours' states, so its weight in the filled states can be too high.", "The remaining notes are on the crystal's structure and ground state.", "A partly filled 5f shell has several states in r²SCAN, and a calculation can end in one that is up to 0.1 eV per atom above the lowest, with another gap and another ranking of the magnetic orders.", "The ground state's moments on uranium are the spins alone, without the orbital moments that spin–orbit coupling brings. The real moments on uranium, and their order, may be quite different, or they may vanish.", "r²SCAN puts the filled 5f levels of uranium too high and the empty ones too low, so the real gap may be much wider than r²SCAN's, as it was by 1.5 to 2 eV in our tests of three dioxides.", "With spin–orbit coupling a gap in r²SCAN+rVV10 is usually too narrow, so it needn't be nearer the real one than the gap without.", "r²SCAN+rVV10 can choose the wrong magnetic order, or give one to a crystal that really has none."], "caution": "Some of these results are doubtful; see the notes after them.", "structure": {"cell": {"a": 7.989, "b": 6.53, "c": 12.103, "beta": 127.49}, "sites": [["U", "2e", 0, 0.1484, 0.25], ["O", "4g", 0.0592, 0.4264, 0.1396], ["O", "4g", 0.2715, 0.0455, 0.2187], ["O", "4g", 0.3391, 0.3052, 0.4438], ["H", "4g", 0.0271, 0.4488, 0.8918], ["H", "4g", 0.2004, 0.4723, 0.1755], ["H", "4g", 0.2594, 0.091, 0.1369], ["H", "4g", 0.337, 0.0893, 0.7413], ["H", "4g", 0.378, 0.3442, 0.5347], ["H", "4g", 0.4719, 0.2634, 0.4626], ["Cl", "2f", 0.5, 0.62, 0.25], ["Cl", "4g", 0.2094, 0.1804, 0.9479]], "relaxed_in": "r²SCAN+rVV10", "starting_structure": "a calculated one from the Materials Project"}, "values": {"filled_shells": {"U 6d": {"electrons_per_atom": 1.1, "centre_eV": -7.04, "lower_mark_eV": -9.4, "upper_mark_eV": -4.9}, "U 5f": {"electrons_per_atom": 3.2, "centre_eV": -0.04, "lower_mark_eV": -2.7, "upper_mark_eV": 0.0}, "O 2p": {"electrons_per_atom": 4.9, "centre_eV": -7.89, "lower_mark_eV": -11.3, "upper_mark_eV": -5.1}, "H 1s": {"electrons_per_atom": 0.4, "centre_eV": -10.57, "lower_mark_eV": -11.5, "upper_mark_eV": -7.5}, "Cl 3p": {"electrons_per_atom": 5.6, "centre_eV": -4.88, "lower_mark_eV": -5.9, "upper_mark_eV": -4.5}}, "shares_within_0.3_eV_of_the_valence_band_top_percent": {"U 5f": 96, "U 6d": 1, "Cl 3p": 1, "O 2p": 1, "H 1s": 1}, "shares_within_0.3_eV_of_the_conduction_band_bottom_percent": {"U 5f": 88, "U 6d": 5, "H 1s": 2, "O 2p": 2, "the rest": 2}, "shares_of_the_highest_filled_state_percent": {"U 5f": 96, "Cl 3p": 2, "O 2p": 1, "U 6d": 1, "the rest": 1}, "shares_of_the_lowest_empty_state_percent": {"H 1s": 36, "U 6d": 5, "U 5f": 3, "O 2p": 2, "the rest": 53}, "other_spins_edge_below_the_valence_band_top_eV": 4.42, "other_spins_edge_above_the_conduction_band_bottom_eV": 0.09, "top_and_bottom_have_opposite_spins": false}, "ground_state": {"method": "r²SCAN+rVV10", "program": "our DFT code", "energy_above_hull_meV_per_atom": 3, "magnetic_order": "ferromagnetic", "kind_of_order_is_decided_in_this_method": false}, "notes_on_the_results": {"notes": ["What a shell has below the lowest energy that is counted, as in the 2s bands of N, O and F, is left out, so its count can be short. That limit may run through a band here, so the marks and centres of O 2p and H 1s may depend on it.", "The remaining notes are on the crystal's structure and ground state.", "The magnetic order is undecided, since the lowest states are too close to rank with confidence."]}, "run_times": {"this_property": ["Our DFT code, r²SCAN+rVV10 single point with density of states (44 atoms, 48 k-points, 378-point k-mesh for the density of states, spin-polarised): 2.5 min on 16 vCPUs (AMD EPYC)."]}}